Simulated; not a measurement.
{"formula": "CaZnGa2Al", "space_group": "I-4m2", "property": "relaxed structure and formation energy", "method": {"name": "r²SCAN", "program": "dft", "known_error": "On alloys and other crystals with few anions or none in our tests, it missed measured formation enthalpies by 0.05 eV per atom and volumes by 1.5% on average. Its competing phases and elements may have used one too. Put on one zero, their energies agreed within 0.13 meV per atom in nine of ten, but about one magnetic run in fifty ended in another state."}, "notes": ["A learned potential took the relaxation's first steps, and DFT finished it. No distortion of lower symmetry was looked for, except any that an order of spins or orbitals brings, so the crystal may be unstable against one.", "The hull is built from a list of measured and predicted phases of these elements, in the same method. Most of those were relaxed by a learned potential and then loosely by DFT, which in a few left the potential's cell as it was.", "The states at the Fermi level are averaged over about 0.1 eV.", "The formation energy is relative to fcc Ca, hcp Zn, α-Ga and fcc Al.", "Our list of phases has no other structure of this formula, so none was compared."], "structure": {"cell": {"a": 4.155, "c": 11.052}, "sites": [["Ca", "2a", 0, 0, 0], ["Zn", "2c", 0, 0.5, 0.25], ["Ga", "4e", 0, 0, 0.3884], ["Al", "2d", 0, 0.5, 0.75]], "relaxed_in": "r²SCAN", "before_relaxation": {"source": "a calculated one from the Alexandria database", "space_group": "I-4m2", "cell": {"a": 4.198, "c": 11.143}, "sites": [["Ca", "2a", 0, 0, 0], ["Zn", "2c", 0, 0.5, 0.25], ["Ga", "4e", 0, 0, 0.3884], ["Al", "2d", 0, 0.5, 0.75]]}}, "values": {"formation_energy_eV_per_atom": -0.437, "energy_above_hull_meV_per_atom": 0, "cohesive_energy_eV_per_atom": 3.0, "band_gap_eV": 0.0, "states_at_fermi_level_per_eV_per_atom": 0.18, "unenhanced_sommerfeld_coefficient_mJ_per_K2_per_mol_of_atoms": 0.43, "density_g_per_cm3": 4.73, "volume_Å3_per_atom": 19.08, "magnetic_order": "none", "dimensions_of_bonding": 3, "is_polar": false, "nearest_neighbours_Å": {"Ga–Ga": 2.47, "Ga–Al": 2.58, "Zn–Ga": 2.58, "Ca–Ga": 3.19}, "neighbours": {"Ca": "8 Ga at 3.19 Å, 4 Zn at 3.46 Å and 4 Al at 3.46 Å", "Zn": "4 Ga at 2.58 Å, 4 Al at 2.94 Å and 4 Ca at 3.46 Å [distorted cuboctahedron]", "Ga": "1 Ga at 2.47 Å, 2 Zn at 2.58 Å, 2 Al at 2.58 Å and 4 Ca at 3.19 Å", "Al": "4 Ga at 2.58 Å, 4 Zn at 2.94 Å and 4 Ca at 3.46 Å [distorted cuboctahedron]"}, "lowest_mixture_of_other_formulas": [{"formula": "CaZnGa3", "space_group": "I-4m2", "share_of_atoms": 0.5, "formation_energy_eV_per_atom": -0.438, "structure_is_from": "Alexandria"}, {"formula": "CaZnGaAl2", "space_group": "I4mm", "share_of_atoms": 0.5, "formation_energy_eV_per_atom": -0.411, "structure_is_from": "OQMD"}], "energy_above_that_mixture_meV_per_atom": -13}, "notes_on_the_results": {"notes": ["The relaxed crystal is itself among the listed phases, one from OQMD.", "No moments survive from a start with parallel spins."]}, "run_times": {"relaxation_and_ground_state": ["The learned potential PET-MAD, first guess at the structure, which DFT may not use (5 atoms): 10 s on 4 vCPUs (Intel Xeon).", "r²SCAN single point, 4 runs (5 atoms): from 9 s (400 k-points, light settings) to 15 s (128 k-points, spin-polarised) on 4 vCPUs (AMD EPYC), summing to 49 s.", "r²SCAN relaxation, 2 runs (5 atoms): 21 s (400 k-points, 6 steps) and 26 s (864 k-points, 5 steps) on 4 vCPUs (AMD EPYC).", "r²SCAN single point with band energies (5 atoms, 512 k-points, bands at 187 k-points): 27 s on 4 vCPUs (AMD EPYC).", "Together these used 8.9 vCPU-minutes."]}}